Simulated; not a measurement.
{"formula": "FeSi2O6", "space_group": "C2/c", "property": "Bader charges", "method": {"name": "r²SCAN+U+rVV10 (U = 2.5 eV on Fe), with Bader's analysis of the density", "program": "our DFT code", "known_error": "In our tests on over 100 crystals, our DFT code's and VASP's mean charges of an element differed by 0.01 e in the median, and by about 0.3 e at most, in perchlorates, where our DFT code's match a calculation with all the electrons."}, "notes": ["Sites are numbered by element in the order of the structure's list, and are given only where an element's atoms differ by 0.05 e or more.", "A Bader charge is not an oxidation state: in a salt it's usually smaller, and in an alloy it also counts how the atoms share the space.", "Our own script averages the atoms' charges, and gives any maximum of the density on a bond between two like atoms of a non-metal or metalloid to those atoms.", "The remaining notes are on the crystal's structure and ground state.", "In our tests on oxides, the gap in r²SCAN with a U missed measured ones by 0.5 eV on average, and was about as often too wide as too narrow.", "r²SCAN+U+rVV10 can choose the wrong magnetic order, or give one to a crystal that really has none."], "caution": "The crystal's structure or ground state is in some doubt; see the notes after the results.", "values": {"mean_charges_e": {"Fe": 2.0, "Si": 3.35, "O": -1.45}, "charges_of_unlike_sites_e": {"O1": -1.42, "O2": -0.84, "O3": -1.67, "O4": -1.67, "O5": -1.43, "O6": -1.67}, "mean_basin_volumes_Å3": {"Fe": 6.9, "Si": 2.7, "O": 15.5}}, "structure": {"cell": {"a": 5.144, "b": 9.06, "c": 18.385, "beta": 94.75}, "sites": [["Fe", "8f", 0.2329, 0.0783, 0.0001], ["Si", "8f", 0.1126, 0.4152, 0.6486], ["Si", "8f", 0.1275, 0.259, 0.148], ["O", "8f", 0.0586, 0.4319, 0.5596], ["O", "8f", 0.0688, 0.0508, 0.5563], ["O", "8f", 0.1474, 0.352, 0.8192], ["O", "8f", 0.15, 0.197, 0.3316], ["O", "8f", 0.1426, 0.2649, 0.0592], ["O", "8f", 0.1765, 0.4223, 0.1814]], "relaxed_in": "r²SCAN+U+rVV10 (U = 2.5 eV on Fe)", "starting_structure": "a calculated one from the Alexandria database"}, "ground_state": {"method": "r²SCAN+U+rVV10", "program": "our DFT code", "energy_above_hull_meV_per_atom": 95, "magnetic_order": "antiferromagnetic"}, "notes_on_the_results": {"notes": ["The remaining notes are on the crystal's structure and ground state.", "In rougher runs, whose k-points may differ, another magnetic order lies only 1.8 meV per Fe above the one that is given, and has a gap in r²SCAN+U+rVV10 that is about 0.3 eV narrower."]}, "run_times": {"this_property": ["Our DFT code, r²SCAN+U+rVV10 single point with Bader charges (36 atoms, 98 k-points, spin-polarised): 2.0 min on 16 vCPUs (AMD EPYC)."]}}